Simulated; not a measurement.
{"film": "amorphous Y₂Si₂O₇", "guest": "Sr", "method": "Plane-wave PAW DFT in our DFT code, at Γ, in fixed periodic cells with one added atom of the guest. Many starts were proposed by a learned potential, and r²SCAN found every structure here, with a cutoff of 330 eV, coarse grids and a held total spin. Energies are single points at those structures, with a free spin and the program's search for lower electronic states, in r²SCAN, r²SCAN+rVV10 and PBEsol at 570 eV, and in HSE06 and DD-PBE0 at 510 eV. (The cutoffs are smooth, and the program's warnings quote their upper ends, 10% higher.) Another method may prefer another site, spin or path than r²SCAN's. DD-PBE0 is PBE0 with 1/ε∞ of exact exchange, here 0.32. A full shell with a wide gap was tested for a magnetic state only in r²SCAN. There is no spin–orbit coupling, and no thermal or zero-point term. A cell's highest filled and lowest empty Kohn–Sham levels are given where they lie at the guest, shifted for its images, which can put them outside the gap.", "cells": "The film is modelled by 5 periodic cells, with no surface, which were chosen from 8 for a low energy and a wide gap. They were quenched from the melt, with springs to keep hot anions from pairing: 5 by the learned potential NEP89, under 1 GPa, at a median of about 9 K/ps. The learned potential PET-MAD-S 1.6 then annealed each briefly and kept whichever of 210 or more local disturbances lowered it, and r²SCAN+rVV10 relaxed it to zero stress. This record uses 2 of them.", "check_against_measurements": "We found no measured energy of solution or charge level to check these against. Ten ions' bonds in silica, two silicate glasses and As₂Se₃ were a mean of 3.7% from those in X-ray absorption, and mostly too long, which missed our mark of 3%. The measured ions have compensating charges nearby, which these lack, and six are in a glass of another composition.", "known_errors": "Cells scatter by a median 0.14 eV, and in 10 trials another seed's first search moved the stablest energy by a mean of 0.15 eV (each about 6% of a typical one), and at worst by 0.65 eV. In cells four times as large, 9 energies at charge +1 moved by a mean of 0.02 eV (about 1%), 16 at +2 by 0.10 eV (2%), and 10 at higher charges by 0.25 eV (5%), and at worst by 0.53 eV. About a tenth of charged sites have a potential that is centred away from the guest, and can be further off. VASP's r²SCAN, at the same structures, differed from 21 energies of solution by a mean of 0.04 eV (1.5%). A search twice as hard found a site over 0.1 eV lower for 16 of 81 charges, and ended that much higher for 3. Real films have rarer and deeper sites, and other defects, than a few small cells do, and their density may differ.", "film_alone": {"atoms_in_a_cell": {"O": 70, "Si": 20, "Y": 20}, "density_g_per_cm3": 4.04, "r²SCAN_permittivity_at_Γ_as_a_median_of_three_cells": {"static": 10.99, "optical": 3.09}, "gap_at_Γ_eV": {"r²SCAN": 4.9, "r²SCAN+rVV10": 4.79, "PBEsol": 4.26, "HSE06": 6.02, "DD-PBE0": 7.46}}, "definitions": "An energy of solution is that of moving one atom from its own crystal (fcc Sr, relaxed in each semilocal method on a dense mesh), or from the vacuum, to the lowest site found in a cell. Any electrons go to or from the middle of that method's gap. A real contact sets another Fermi level, and each eV higher adds the charge × 1 eV, so a negative energy needn't mean that the metal dissolves. A charge is the whole cell's, and needn't be the guest's oxidation state. Its images are corrected by Kumagai and Oba's scheme. Charges from 0 to +2 were tried. A learned potential relaxed over 100 starts in a cell, in its voids and its bonds, and at each charge r²SCAN relaxed the lowest few and some others. In cell 1 r²SCAN also started from low sites found there for Ba, Bi and Ca. The guest replaces no atom, so a slow reaction with the film could end lower. A charge has values only if r²SCAN leaves no loose electron, hole or spin in the film in at least half of the cells, though the film's own bonds may take up or give a pair of electrons. A level under 0 or over the gap lies in a band. Two of the film's atoms count as bonded up to 0.33 Å over their covalent radii's sum, unless both are Si, Ge, B or P and they share two or more N, O or C neighbours. A bond is listed as broken or made only if their distance also changes by over 0.5 Å, and a metal's contacts with metals, Si or Ge aren't listed.", "stablest_charge_at_mid-gap": {"r²SCAN": "+2", "r²SCAN+rVV10": "+2", "PBEsol": "+2", "HSE06": "+2", "DD-PBE0": "+2"}, "mean_charge_levels_over_the_valence_edge_eV": {"r²SCAN": {"+2/0": 3.87}, "r²SCAN+rVV10": {"+2/0": 3.84}, "PBEsol": {"+2/0": 3.46}, "HSE06": {"+2/0": 4.75}, "DD-PBE0": {"+2/0": 5.66}}, "methods_agree_on": {"the_stablest_charge": true, "the_sign_from_its_crystal": true, "the_sign_from_the_free_atom": true}, "by_charge": {"0": {"mean_from_its_crystal_eV": {"r²SCAN+rVV10": -1.29, "PBEsol": -1.05}, "mean_from_the_free_atom_eV": {"r²SCAN": -2.8, "r²SCAN+rVV10": -3.26, "PBEsol": -2.86, "HSE06": -2.11, "DD-PBE0": -2.14}, "r²SCAN_lowest_sites": {"cell 1": {"from_its_crystal_eV": -1.29, "film's_bonds_changed": {"broken": {"Si–O": 1}, "made": {"Y–O": 2}}, "neighbours_Å": "O 2.34, O 2.63, O 2.63, O 2.65, O 2.68, O 2.93, O 3.03, O 3.17", "guest's_Bader_charge_e": 1.65, "cell's_moment_μB": 0, "atoms_within_3.6_Å_of_the_guest_xyz": "O -1.82 1.47 -0.03; O 1.14 -1.17 -2.06; O 0.60 1.50 -2.08; O 2.50 0.83 0.27; O 0.49 2.46 0.96; O -1.65 -0.08 -2.42; O 0.67 -0.61 2.89; O -1.43 -1.95 2.04; Si 2.09 2.08 1.38; Si 0.10 -2.07 2.53; O 0.92 -2.86 1.31; O -1.92 0.94 2.51; Si -2.41 1.96 1.37; Y 2.88 0.20 -1.87; Y -1.92 2.14 -2.11; O -3.07 -1.66 -0.76"}, "cell 2": {"film's_bonds_changed": {"broken": {"Y–O": 7, "Si–O": 3}, "made": {"Y–O": 10, "Si–O": 2}}, "neighbours_Å": "O 2.34, O 2.54, O 2.54, O 2.65, O 2.65, O 2.67, O 2.71, O 3.01", "guest's_Bader_charge_e": 1.64, "cell's_moment_μB": 0, "atoms_within_3.6_Å_of_the_guest_xyz": "O -2.16 -0.43 -0.79; O 0.53 -1.68 -1.82; O 1.20 2.16 -0.60; O -1.65 -1.26 1.63; O -1.36 2.26 -0.30; O 1.54 1.28 1.77; O 2.51 -0.65 -0.77; O 1.22 -1.52 2.29; Si -2.86 -0.77 0.65; Si 2.27 2.19 0.67; Si -0.12 3.13 -1.00; Si 2.14 -1.73 -1.92; Y 3.16 -1.05 1.31"}}}, "+2": {"mean_from_its_crystal_eV": {"r²SCAN+rVV10": -4.17, "PBEsol": -3.71}, "mean_from_the_free_atom_eV": {"r²SCAN+rVV10": -6.15, "PBEsol": -5.52, "HSE06": -5.6, "DD-PBE0": -6.0}, "r²SCAN_lowest_sites": {"cell 1": {"from_its_crystal_eV": -4.03, "charge_correction_in_that_eV": 0.67, "film's_bonds_changed": {"broken": {"Y–O": 24, "Si–O": 1}, "made": {"Y–O": 24, "Si–O": 1}}, "neighbours_Å": "O 2.55, O 2.55, O 2.59, O 2.62, O 2.72, O 2.89, O 3.17, O 3.21", "guest's_Bader_charge_e": 1.67, "cell's_moment_μB": 0, "highest_filled_level": {"over_the_film's_valence_edge_eV": -0.41, "share_on_the_guest": 0.01}, "atoms_within_3.6_Å_of_the_guest_xyz": "O 0.74 -1.22 -2.11; O -0.14 1.45 -2.09; O 2.40 -0.95 -0.24; O 1.64 1.12 1.71; O -1.68 2.13 0.05; O -2.09 0.36 1.97; O 0.73 -2.85 1.17; O 0.17 -0.81 3.10; Si -0.14 -2.25 2.46; O -2.37 -0.25 -2.36; Si -2.72 1.60 1.19; O -1.66 -2.34 1.92"}, "cell 2": {"charge_correction_in_that_eV": 0.7, "film's_bonds_changed": {"broken": {"Y–O": 11, "Si–O": 2}, "made": {"Y–O": 12, "Si–O": 2}}, "neighbours_Å": "O 2.45, O 2.49, O 2.52, O 2.55, O 2.56, O 2.71, O 2.84, O 2.84", "guest's_Bader_charge_e": 1.65, "cell's_moment_μB": 0, "atoms_within_3.6_Å_of_the_guest_xyz": "O -1.61 -1.61 0.91; O -1.33 1.99 -0.66; O 1.08 -1.29 1.88; O 0.29 -1.72 -1.85; O 1.25 1.63 1.53; O 1.33 2.14 -1.00; O -2.19 -0.94 -1.55; O 2.48 -0.88 -1.08; Si -2.87 -1.19 0.02; Si 2.25 2.19 0.42; Si -0.14 2.93 -1.27; Si -1.21 -1.93 -2.51; Si 1.88 -1.92 -2.19; O -1.90 1.71 2.41; O -3.57 0.25 0.29"}}}}, "charges_with_no_value": {"+1": "In r²SCAN an electron lies in the film, away from the guest, in most or all of the cells."}, "doubts": ["Some of these results are doubtful; see the notes after them."], "notes_on_the_results": {"doubts": ["At charge 0 in cell 1, in r²SCAN, r²SCAN+rVV10, PBEsol and HSE06, an electron lies in the film, away from the guest.", "At charge 0 in cell 2, the film ends 0.42 eV lower in r²SCAN once the guest is taken out again, and that gain isn't counted.", "At charge +2 in cell 1, the film ends 0.22 eV lower in r²SCAN once the guest is taken out again, and that gain isn't counted.", "At charge +2 in cell 2, the film ends 0.43 eV lower in r²SCAN once the guest is taken out again, and that gain isn't counted."]}, "run_times": ["the guest's starting places, by geometry alone, 2 runs: 14 to 19 s each on 4 vCPUs (AMD EPYC 9755).", "relaxations with a learned potential, and not DFT, 12 runs (111 atoms): 7 to 43 s each on one shared H100.", "relaxations at each charge, in r²SCAN at the searches' cutoff, in our DFT code, 2 runs (111 atoms): 33 to 62 s each on one H100.", "relaxations at each charge, in r²SCAN at the searches' cutoff, in our DFT code, 4 runs (111 atoms): 145 to 467 s each on 4 vCPUs (AMD EPYC 9755).", "single points in r²SCAN, then r²SCAN+rVV10, then PBEsol, with the search for lower states, in our DFT code, 6 runs (110 to 111 atoms): 135 to 228 s each on 8 vCPUs (AMD EPYC 9755, Intel Xeon).", "single points in HSE06, then DD-PBE0, with the search for lower states, in our DFT code, 2 runs (110 atoms): 15 to 20 s each on one H200.", "relaxations of the film with the guest taken out, in r²SCAN at the searches' cutoff, in our DFT code, 2 runs (110 atoms): 220 to 248 s each on 4 vCPUs (AMD EPYC 9755).", "single points in r²SCAN, with the search for lower states, in our DFT code, 2 runs (110 atoms): 71 to 165 s each on 8 vCPUs (AMD EPYC 9755).", "single points in HSE06, then DD-PBE0, with the search for lower states, in our DFT code, 4 runs (111 atoms): 16 to 27 s each on one H100.", "the free atom in r²SCAN, in our DFT code (1 atoms): 42 s on 8 vCPUs (AMD EPYC).", "the free atom in r²SCAN+rVV10, in our DFT code (1 atoms): 44 s on 8 vCPUs (AMD EPYC).", "the free atom in PBEsol, in our DFT code (1 atoms): 8 s on 8 vCPUs (AMD EPYC).", "the free atom in HSE06, in our DFT code (1 atoms): 36 s on 8 vCPUs (AMD EPYC).", "the free atom in DD-PBE0, in our DFT code (1 atoms): 75 s on 8 vCPUs (AMD EPYC 9755).", "the guest's own crystal, relaxed in r²SCAN, in our DFT code (1 atoms): 41 s on 8 vCPUs (AMD EPYC).", "the guest's own crystal, relaxed in r²SCAN+rVV10, in our DFT code (1 atoms): 44 s on 8 vCPUs (AMD EPYC).", "the guest's own crystal, relaxed in PBEsol, in our DFT code (1 atoms): 12 s on 8 vCPUs (AMD EPYC)."]}